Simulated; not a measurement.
{"formula": "Zn2TiO4", "space_group": "P4_322", "property": "a calculation that gave no result", "of": {"calculation": "a search for hops corrected by DFT", "settings": {"ion": "O", "by": "vacancy", "directions": 3}}, "method": {"name": "a search for hops corrected by DFT, for the crystal as relaxed in r²SCAN", "program": "UPET 0.3.1, and the DFT code"}, "notes": ["The remaining notes are on the crystal's structure and ground state.", "The gap in r²SCAN is typically 20 to 30% too narrow, by our tests."], "structure": {"cell": {"a": 5.999, "c": 8.38}, "sites": [["Zn", "4a", 0, 0.2432, 0], ["Zn", "4c", 0.2534, 0.2534, 0.625], ["Ti", "4b", 0.5, 0.2376, 0], ["O", "8d", 0.0244, 0.2646, 0.2503], ["O", "8d", 0.265, 0.4844, 0.0168]], "relaxed_in": "r²SCAN", "starting_structure": "a measured one from the Crystallography Open Database"}, "ground_state": {"method": "r²SCAN", "program": "dft", "energy_above_hull_meV_per_atom": 13, "magnetic_order": "none"}, "notes_on_the_results": {"notes": ["No barrier is given for O by vacancies in all three directions, since one candidate hop's saddle wasn't reached or wasn't sought, and the learned potential's rough energy halfway along it leaves open that this hop gives a lower path. The search ran in the learned potential PET-MAD, in a supercell of 56 atoms that repeats every 8.5 Å, with the crystal's lattice held. The vacancy is made by removing O²⁻, against a uniform background charge. As the potential relaxes it in this supercell, without DFT, the vacancy is lowest at O1. It is 0.38 eV higher at O2. In r²SCAN, O1 is the lowest, and O2 is 0.17 eV higher. As DFT relaxed O1, an atom moved 1.0 Å, so its energy may be another form's. Energies are counted from the vacancy's lowest form, and the potential's values, in the same supercell, are in brackets. Those values and all of the potential's other figures below come from structures that the potential relaxed and DFT didn't. The vacancy's hops calculated in r²SCAN are one from O1 to O1, of 2.82 Å along a, with its saddle at 0.52 eV (0.78); one from O1 to O2, of 2.86 Å along ⟨111⟩, at 0.82 eV (1.06); one from O2 to O2, of 2.60 Å along ⟨111⟩, at 0.95 eV (1.41); one from O2 to O2, of 2.83 Å in the ac plane, at 0.99 eV (1.41); one from O1 to O1, of 3.08 Å, at 1.26 eV (1.54); one from O1 to O1, of 3.18 Å along a, at 1.28 eV (1.62). The potential's own energies, on structures that it relaxed and DFT didn't, give 1.54 eV in this supercell. Taken as they stand, DFT's give a path in all three directions at 1.26 eV. That figure fails a check, so it may be far off, and doesn't count as a value. The potential's own figures are also in doubt, since the vacancy's forms shift against each other by 1.67 eV between supercells of 56 and 280 atoms. Within one search, any second potential only recalculates the energies, with no atom moved, and its figures aren't given here."]}, "run_times": {"this_calculation": ["The learned potential PET-MAD, relaxations and nudged elastic bands for a vacancy's hops, then single points of the smaller cell in PET-OMat (55 atoms, at least 9 paths, minima and saddles relaxed again with 279 atoms): 12 min on 16 vCPUs (AMD EPYC).", "The learned potential PET-MAD, finite-difference Hessian to precondition DFT's steps, 8 runs (55 atoms): 32 to 57 s each on 4 vCPUs, summing to 6.0 min.", "r²SCAN single point, 30 runs (55 atoms, 1 k-point, charged cell): 9 to 27 s each on 4 vCPUs, summing to 8.4 min.", "Together these used 4.2 vCPU-hours."]}}